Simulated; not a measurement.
{"formula": "Ta2Fe5GaB2", "space_group": "P4/mbm", "property": "magnetic ground state among collinear orders", "method": {"name": "r²SCAN", "program": "dft", "known_error": "On metals of V to Ni other than oxides and halides in our tests, it told rightly whether a magnet has a net moment or is an antiferromagnet in 82 of 96, made strong magnets' net moments 14% too large on average, and gave moments to 13 of 22 that have no magnetic order. Its competing phases and elements may have used any of our builds. Put on one zero, their energies agreed within 0.13 meV per atom in nine of ten, but about one magnetic run in fifty ended in another state."}, "notes": ["The moments are spins alone, and a site's is that within a sphere whose radius is about 0.4 of its atom's shortest bond.", "A label such as Fe1 counts that element's sites, in the structure's order.", "The values with spin–orbit coupling rest on a further run, with no atom moved and the spins started along c. All the others leave it out.", "Moments that are too large can reverse the polarisation's sign, as they do in iron.", "r²SCAN puts the magnetic metals Cr, Fe and Co too low in energy beside many of their compounds, so one that has been made can seem unstable, most of all where that element is among its competing phases.", "In our tests r²SCAN made most magnetic metals' net moments too large, a few by over half. A weak moment can be several times too large, and even a large one may not be real."], "caution": "Some of these results are doubtful; see the notes after them.", "structure": {"cell": {"a": 8.578, "c": 3.002}, "sites": [["Ta", "4g", 0.1773, 0.6773, 0], ["Fe", "2c", 0, 0.5, 0.5], ["Fe", "8j", 0.0656, 0.2201, 0.5], ["Ga", "2a", 0, 0, 0], ["B", "4g", 0.3798, 0.8798, 0]], "relaxed_in": "r²SCAN", "starting_structure": "a calculated one from the Alexandria database"}, "values": {"magnetic_order": "ferrimagnetic", "kind_of_order_is_decided_in_this_method": true, "net_moment_μB_per_formula_unit": 1.23, "magnetisation_T": 0.13, "site_moments_μB": {"Ta": -0.04, "Fe1": 1.05, "Fe2": [1.44, -1.24]}, "spin_polarisation_at_fermi_level_percent": -15, "with_spin_orbit": {"sizes_of_spin_moments_μB": {"Fe": {"from": 1.02, "to": 1.43}}, "net_spin_moment_μB_per_formula_unit": 1.2}, "without_it_on_the_same_k_points": {"sizes_of_spin_moments_μB": {"Fe": {"from": 1.03, "to": 1.44}}, "net_spin_moment_μB_per_formula_unit": 1.2}, "list_of_orders": [{"order": "the ground state's order (spins opposed in half of the Fe1–Fe2 pairs at 2.47 Å and all of the Fe2–Fe2 pairs at 2.79 Å)", "energy_meV_per_magnetic_atom": -53}, {"order": "spins opposed in half of the Fe1–Fe2 pairs at 2.47 Å and none of the Fe2–Fe2 pairs at 2.79 Å", "energy_meV_per_magnetic_atom": -20}, {"order": "spins opposed in none of the Fe1–Fe2 pairs at 2.47 Å and all of the Fe2–Fe2 pairs at 2.79 Å (1.0 μB on Fe)", "energy_meV_per_magnetic_atom": -12.5}, {"order": "spins opposed in all of the Fe1–Fe2 pairs at 2.47 Å and none of the Fe2–Fe2 pairs at 2.79 Å (0.9 μB on Fe)", "energy_meV_per_magnetic_atom": -9.2}, {"order": "parallel spins (0.6 μB on Fe)", "energy_meV_per_magnetic_atom": 0}]}, "ground_state": {"method": "r²SCAN", "program": "dft", "energy_above_hull_meV_per_atom": 148}, "notes_on_the_results": {"notes": ["By their coarse meshes of k-points, the list's energies can be several meV off.", "The polarisation is averaged over about 0.1 eV, and is negative since it favours the minority spin.", "Spins are opposed in half of the Fe1–Fe2 pairs at 2.47 Å and in all of the Fe2–Fe2 pairs at 2.60 Å.", "This is the lowest state found from 25 collinear starts. The list's distances and energies, per Fe, are from rougher runs with fewer k-points, on one structure close to the final one. With the two compared states relaxed and with the full k-points, this state lies 36 meV per Fe below parallel spins. The list leaves out further states, from −2.6 up.", "In its magnetic order, a distortion strains the crystal by up to 0.7% and shifts atoms by up to 0.03 Å, which is averaged out in the structure that is given."]}}